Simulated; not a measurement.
{"formula": "K2Cu(SeO4)2", "space_group": "P-1", "property": "relaxed structure and formation energy", "method": {"name": "r²SCAN", "program": "dft", "known_error": "On oxides and halides in our tests, it missed measured formation enthalpies by 0.07 eV per atom and volumes by 1% on average. Its competing phases and elements may have used any of our builds. Put on one zero, their energies agreed within 0.13 meV per atom in nine of ten, but about one magnetic run in fifty ended in another state."}, "notes": ["A learned potential took the relaxation's first steps, and DFT finished it. No distortion of lower symmetry was looked for, except any that an order of spins or orbitals brings, so the crystal may be unstable against one.", "The hull is built from a list of measured and predicted phases of these elements, in the same method. Most of those were relaxed by a learned potential and then loosely by DFT, which in a few left the potential's cell as it was.", "In our tests the cohesive energies of 22 transition metals missed by 0.4 eV per atom on average, and a compound carries its elements' errors in proportion.", "A label such as O1 counts that element's sites, in the structure's order.", "The formation energy is relative to bcc K, fcc Cu, trigonal Se and O₂ molecules.", "Our list of phases has no other structure of this formula, so none was compared.", "r²SCAN can choose the wrong magnetic order, or give one to a crystal that really has none."], "caution": "Some of these results are doubtful; see the notes after them.", "structure": {"cell": {"a": 4.942, "b": 6.683, "c": 7.574, "alpha": 74.81, "beta": 86.51, "gamma": 74.44}, "sites": [["K", "2i", 0.2869, 0.3116, 0.3145], ["Cu", "1a", 0, 0, 0], ["Se", "2i", 0.4039, 0.2548, 0.7954], ["O", "2i", 0.2353, 0.1916, 0.9932], ["O", "2i", 0.2697, 0.504, 0.6859], ["O", "2i", 0.2691, 0.7553, 0.1473], ["O", "2i", 0.3925, 0.0885, 0.6749]], "relaxed_in": "r²SCAN", "before_relaxation": {"source": "a guess, made by putting other elements into another crystal's structure, and relaxing or resizing it with learned potentials", "space_group": "P-1", "cell": {"a": 4.968, "b": 6.734, "c": 7.625, "alpha": 73.36, "beta": 86.13, "gamma": 73.52}, "sites": [["K", "2i", 0.295, 0.3082, 0.3111], ["Cu", "1a", 0, 0, 0], ["Se", "2i", 0.4021, 0.2606, 0.7964], ["O", "2i", 0.2286, 0.193, 0.992], ["O", "2i", 0.2645, 0.512, 0.684], ["O", "2i", 0.2758, 0.75, 0.1388], ["O", "2i", 0.4045, 0.0971, 0.6749]]}}, "values": {"formation_energy_eV_per_atom": -1.174, "energy_above_hull_meV_per_atom": 0, "cohesive_energy_eV_per_atom": 3.74, "band_gap_eV": 1.77, "gap_is_direct": false, "least_direct_gap_eV": 2.35, "density_g_per_cm3": 3.05, "volume_Å3_per_atom": 17.89, "magnetic_order": "ferromagnetic", "kind_of_order_is_decided_in_this_method": false, "net_moment_μB_per_formula_unit": 1.0, "dimensions_of_bonding": 3, "is_polar": false, "nearest_neighbours_Å": {"Se–O": 1.63, "Cu–O": 1.94, "K–O": 2.7}, "neighbours": {"K": "7 O (6 at 2.70 to 2.88 and 1 at 3.37 Å) [1 more O at 3.90 Å]", "Cu": "4 O at 1.94 Å [CuO₄ square]", "Se": "4 O (2 at 1.63 and 2 at 1.68 Å) [SeO₄ tetrahedron, angles 105 to 114°]", "O1 and O3": "1 Se at 1.68 Å, 1 Cu at 1.94 Å (Se–O–Cu 115 to 127°) and 1 K at 2.80 to 2.88 Å", "O2": "1 Se at 1.63 Å and 3 K (1 at 2.70, 1 at 2.79 and 1 at 3.37 Å)", "O4": "1 Se at 1.63 Å and 2 K at 2.70 and 2.75 Å"}, "shortest_distances_of_other_pairs_Å": {"K–Se": 3.52}, "lowest_mixture_of_other_formulas": [{"formula": "K2Cu2(SeO4)3", "space_group": "P2_12_12_1", "share_of_atoms": 0.731, "formation_energy_eV_per_atom": -1.026, "structure_is_by_analogy": true}, {"formula": "K2SeO4", "space_group": "Pnma", "share_of_atoms": 0.269, "formation_energy_eV_per_atom": -1.55, "structure_is_from": "the Materials Project"}], "energy_above_that_mixture_meV_per_atom": -6}, "notes_on_the_results": {"notes": ["Another state ties with parallel spins, which are shown by convention.", "The lowest orders that were compared lie within 1 meV per magnetic atom of each other, so in this method the crystal would order only below about 10 K, if at all, unless other pairs of spins couple more strongly.", "Through its 4 O, Cu shares corners with 4 Se. Through its 4 O, Se shares corners with 2 Cu. That count leaves out K.", "The relaxed crystal is itself among the listed phases, one built by analogy with a form of Na₂CuSe₂O₈.", "The magnetic order is undecided, since the lowest states are too close to rank with confidence.", "The gap depends on the order: in r²SCAN and on the same k-points, another state, with opposed spins and no net moment, has a gap that is 0.13 eV wider.", "The band gap runs from the top of the valence bands at the zone-boundary point k = (0, 0, 0.5) in the majority spin to the bottom of the conduction bands at the zone-boundary point k = (0.5, 0.5, 0) in the other. The least direct gap within one spin lies at the zone-boundary point k = (0.5, 0.5, 0). Here k is in the reciprocal axes of the conventional cell.", "Without a U, the gap in r²SCAN of a compound with moments on an open d shell can be several times too narrow."]}, "run_times": {"relaxation_and_ground_state": ["The learned potential PET-MAD, first guess at the structure, which DFT may not use (13 atoms): 23 s on 4 vCPUs (AMD EPYC).", "r²SCAN single point, 2 runs (13 atoms): 15 s (60 k-points, light settings) and 20 s (48 k-points, spin-polarised) on 4 vCPUs (Intel Xeon).", "r²SCAN single point, 16 runs (spin-polarised): from 4 s (26 atoms, 30 k-points, light settings) to 35 s (26 atoms, 96 k-points) on 16 vCPUs, summing to 3.1 min.", "r²SCAN relaxation (13 atoms, 48 k-points, spin-polarised, 10 steps): 11 s on 16 vCPUs (AMD EPYC).", "r²SCAN single point with band energies, 2 runs (13 atoms, 192 k-points, spin-polarised): 14 s (bands at 76 k-points) and 58 s (bands at 175 k-points) on 16 vCPUs.", "Together these used 76 vCPU-minutes."]}}